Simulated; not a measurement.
{"formula": "Sc6Ni2Cu", "space_group": "Immm", "property": "electric field gradients and quadrupole couplings", "method": {"name": "r²SCAN", "program": "our DFT code", "known_error": "In our tests on 74 crystals, 83 quadrupole couplings of various elements lay typically 10% from the measured ones, and within 25% four times in five, though small ones can be far off."}, "notes": ["The gradients are for atoms at rest. Vzz is the tensor's principal value of largest size. A coupling is the size of eQVzz/h, for the isotope's tabulated quadrupole moment Q (Stone, IAEA, INDC(NDS)-0833, 2021). A site's number counts its element's sites in the structure's order."], "caution": "Some of these results are doubtful; see the notes after them.", "structure": {"cell": {"a": 8.714, "b": 8.75, "c": 9.032}, "sites": [["Sc", "8l", 0, 0.2029, 0.1721], ["Sc", "8m", 0.3063, 0, 0.2421], ["Sc", "8n", 0.3201, 0.2757, 0], ["Ni", "4e", 0.1511, 0, 0], ["Ni", "4i", 0, 0, 0.3741], ["Cu", "2b", 0, 0.5, 0.5], ["Cu", "2d", 0.5, 0, 0.5]], "relaxed_in": "r²SCAN", "starting_structure": "a calculated one from the Alexandria database"}, "values": {"sites": {"Sc1": {"Vzz_1e21_V_per_m2": -0.98, "asymmetry": 0.87, "isotope": "45Sc", "quadrupole_coupling_size_MHz": 5.19, "highest_NQR_line_MHz": 1.02}, "Sc2": {"Vzz_1e21_V_per_m2": 2.46, "asymmetry": 0.85, "isotope": "45Sc", "quadrupole_coupling_size_MHz": 13.1, "highest_NQR_line_MHz": 2.58}, "Sc3": {"Vzz_1e21_V_per_m2": -3.01, "asymmetry": 0.16, "isotope": "45Sc", "quadrupole_coupling_size_MHz": 16.0, "highest_NQR_line_MHz": 3.42}, "Ni1": {"Vzz_1e21_V_per_m2": 6.71, "asymmetry": 0.57, "isotope": "61Ni", "quadrupole_coupling_size_MHz": 26.3, "highest_NQR_line_MHz": 13.9}, "Ni2": {"Vzz_1e21_V_per_m2": -3.07, "asymmetry": 0.45, "isotope": "61Ni", "quadrupole_coupling_size_MHz": 12.0, "highest_NQR_line_MHz": 6.22}, "Cu1": {"Vzz_1e21_V_per_m2": -1.76, "asymmetry": 0.0, "Vzz_axis": "along b", "isotope": "63Cu", "quadrupole_coupling_size_MHz": 9.38, "highest_NQR_line_MHz": 4.69}, "Cu2": {"Vzz_1e21_V_per_m2": -1.48, "asymmetry": 0.69, "Vzz_axis": "along b", "isotope": "63Cu", "quadrupole_coupling_size_MHz": 7.89, "highest_NQR_line_MHz": 4.24}}}, "ground_state": {"method": "r²SCAN", "program": "our DFT code", "energy_above_hull_meV_per_atom": 29, "magnetic_order": "none"}, "notes_on_the_results": {"notes": ["By Löwdin's projections, Cu1's d orbitals hold 9.68 electrons, and dxy + dx²−y² − (dxz + dyz)/2 − dz² is +0.01, with z along the axis of Vzz; Cu2's d orbitals hold 9.67 electrons, and dxy + dx²−y² − (dxz + dyz)/2 − dz² is 0.00, with z along the axis of Vzz. These counts move charge from anions to cations, so they compare only between sites with like neighbours, and to about 0.03 electron. A positive imbalance makes Vzz more positive, but uneven p orbitals, which aren't counted, often outweigh it.", "The gradient at Ni1 and Ni2 is less sure than the known error says. In our repeats of gradients over 0.3 × 10²¹ V/m² that passed our other checks, our DFT code's and VASP's sizes differed by over a quarter at 17 of 48 sites of Ni and 12 of 44 of Ir, against 4% of all others.", "At Sc1, Sc2, Sc3, Ni1 and Ni2, a coarser mesh of k-points may change the gradient by up to a quarter, or by 0.04 × 10²¹ V/m² where it is small.", "Where the asymmetry is near 1, Vzz's sign and axis say little."]}, "run_times": {"this_property": ["Our DFT code, r²SCAN single point with electric field gradients, 2 runs (18 atoms): 15 s (256 k-points) and 60 s (576 k-points) on 16 vCPUs.", "Our DFT code, r²SCAN single point (18 atoms, 256 k-points): 31 s on 16 vCPUs (AMD EPYC).", "Together these used 28 vCPU-minutes."]}}